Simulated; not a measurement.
{"formula": "Zn11InGa", "space_group": "C2/m", "property": "Bader charges", "method": {"name": "r²SCAN, with Bader's analysis of the density", "program": "our DFT code", "known_error": "In our tests on over 100 crystals, our DFT code's and VASP's mean charges of an element differed by 0.01 e in the median, and by about 0.3 e at most, in perchlorates, where our DFT code's match a calculation with all the electrons."}, "notes": ["Sites are numbered by element in the order of the structure's list, and are given only where an element's atoms differ by 0.05 e or more.", "A Bader charge is not an oxidation state: in a salt it's usually smaller, and in an alloy it also counts how the atoms share the space.", "Our own script averages the atoms' charges, and gives any maximum of the density on a bond between two like atoms of a non-metal or metalloid to those atoms.", "Electrons between the atoms, as in an electride, count as an atom's unless the density has a maximum there."], "values": {"mean_charges_e": {"Zn": -0.01, "In": 0.25, "Ga": -0.13}, "charges_of_unlike_sites_e": {"Zn1": -0.07, "Zn2": -0.02, "Zn3": -0.02, "Zn4": 0.02}, "mean_basin_volumes_Å3": {"Zn": 15.5, "In": 23.1, "Ga": 17.9}}, "structure": {"cell": {"a": 5.882, "b": 11.605, "c": 6.994, "beta": 117.83}, "sites": [["Zn", "2a", 0, 0, 0], ["Zn", "4f", 0.25, 0.25, 0.5], ["Zn", "8j", 0.1171, 0.3871, 0.7242], ["Zn", "8j", 0.1401, 0.174, 0.8474], ["In", "2c", 0, 0, 0.5], ["Ga", "2b", 0, 0.5, 0]], "relaxed_in": "r²SCAN", "starting_structure": "a calculated one from the Alexandria database"}, "ground_state": {"method": "r²SCAN", "program": "our DFT code", "energy_above_hull_meV_per_atom": 91, "magnetic_order": "none"}, "run_times": {"this_property": ["Our DFT code, r²SCAN single point with Bader charges (13 atoms, 480 k-points): 22 s on 16 vCPUs (AMD EPYC)."]}}